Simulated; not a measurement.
{"formula": "Mg3Pd2Ga4", "space_group": "C2/m", "property": "relaxed structure and formation energy", "method": {"name": "r²SCAN", "program": "dft", "known_error": "On alloys and other crystals with few anions or none in our tests, it missed measured formation enthalpies by 0.05 eV per atom and volumes by 1.5% on average. Its competing phases and elements may have used any of our builds. Put on one zero, their energies agreed within 0.13 meV per atom in nine of ten, but about one magnetic run in fifty ended in another state."}, "notes": ["The hull is built from a list of measured and predicted phases of these elements, in the same method. Most of those were relaxed by a learned potential and then loosely by DFT, which in a few left the potential's cell as it was.", "In our tests the cohesive energies of 22 transition metals missed by 0.4 eV per atom on average, and a compound carries its elements' errors in proportion.", "The states at the Fermi level are averaged over about 0.1 eV.", "A label such as Mg1 counts that element's sites, in the structure's order.", "The formation energy is relative to hcp Mg, fcc Pd (ferromagnetic in r²SCAN, unlike the real metal; the moments lower that metal by about 10 meV per Pd atom) and α-Ga."], "structure": {"cell": {"a": 9.697, "b": 4.374, "c": 7.492, "beta": 106.89}, "sites": [["Mg", "2a", 0, 0, 0], ["Mg", "4i", 0.4572, 0, 0.6779], ["Pd", "4i", 0.2486, 0, 0.267], ["Ga", "4i", 0.1426, 0, 0.561], ["Ga", "4i", 0.3096, 0, 0.944]], "relaxed_in": "r²SCAN", "before_relaxation": {"source": "a calculated one from the Alexandria database", "space_group": "P-1", "cell": {"a": 4.403, "b": 5.337, "c": 7.611, "alpha": 105.31, "beta": 90.47, "gamma": 113.43}, "sites": [["Mg", "1a", 0, 0, 0], ["Mg", "2i", 0.4615, 0.9193, 0.6803], ["Pd", "2i", 0.2519, 0.4954, 0.2675], ["Ga", "2i", 0.1405, 0.2862, 0.5596], ["Ga", "2i", 0.3098, 0.6215, 0.9458]]}}, "values": {"formation_energy_eV_per_atom": -0.434, "energy_above_hull_meV_per_atom": 26, "cohesive_energy_eV_per_atom": 3.18, "band_gap_eV": 0.0, "states_at_fermi_level_per_eV_per_atom": 0.24, "unenhanced_sommerfeld_coefficient_mJ_per_K2_per_mol_of_atoms": 0.57, "density_g_per_cm3": 6.17, "volume_Å3_per_atom": 16.89, "magnetic_order": "none", "dimensions_of_bonding": 3, "is_polar": false, "nearest_neighbours_Å": {"Pd–Ga": 2.6, "Mg–Pd": 2.65}, "neighbours": {"Mg1": "2 Pd at 2.65 Å, 6 Ga (4 at 2.81 and 2 at 3.15 Å) and 4 Mg at 3.19 Å", "Mg2": "4 Pd (1 at 2.76, 2 at 3.07 and 1 at 3.15 Å), 7 Ga at 2.77 to 3.11 Å and 3 Mg (1 at 3.01 and 2 at 3.19 Å)", "Pd": "6 Ga at 2.60 to 2.69 Å and 5 Mg at 2.65 to 3.15 Å", "Ga1": "3 Pd (2 at 2.60 and 1 at 2.69 Å), 2 Ga at 2.65 and 2.86 Å and 5 Mg (2 at 2.81, 1 at 2.92 and 2 at 3.11 Å)", "Ga2": "3 Pd (1 at 2.65 and 2 at 2.66 Å), 3 Ga (2 at 2.72 and 1 at 2.86 Å) and 5 Mg at 2.77 to 3.15 Å"}, "lowest_mixture_of_other_formulas": [{"formula": "Mg2PdGa3", "space_group": "P6_3/mmc", "share_of_atoms": 0.5, "formation_energy_eV_per_atom": -0.386, "structure_is_from": "Alexandria"}, {"formula": "Mg2Pd2Ga3", "space_group": "C2/m", "share_of_atoms": 0.389, "formation_energy_eV_per_atom": -0.54, "structure_is_from": "Alexandria"}, {"formula": "Mg2PdGa", "space_group": "P6_3/mmc", "share_of_atoms": 0.111, "formation_energy_eV_per_atom": -0.504, "structure_is_from": "OQMD"}], "energy_above_that_mixture_meV_per_atom": 26}, "notes_on_the_results": {"notes": ["DFT reaches this structure both by itself and after a learned potential has taken the relaxation's first steps. No distortion of lower symmetry was looked for, except any that an order of spins or orbitals brings, so the crystal may be unstable against one.", "The crystal's relaxation began in space group P-1 with 9 atoms in the primitive cell, and ended within 0.03 Å of the higher symmetry of space group C2/m.", "Another structure of this formula, one from Alexandria in space group C2/m too but with its atoms arranged differently, lies 17 meV per atom below the crystal. That structure has a formation energy of −0.451 eV per atom and 16.9 Å³ per atom, and is listed with 9 atoms in its primitive cell. On its own mesh of k-points, that structure's gap is zero in r²SCAN.", "No moments survive from a start with parallel spins."]}, "run_times": {"relaxation_and_ground_state": ["The learned potential PET-MAD, first guess at the structure, which DFT may not use (9 atoms): 10 s on 4 vCPUs (AMD EPYC).", "r²SCAN single point, 3 runs (9 atoms): from 17 s to 19 s (both of those: 75 k-points, spin-polarised) on 4 vCPUs (AMD EPYC), summing to 53 s.", "r²SCAN single point (9 atoms, 224 k-points, spin-polarised, light settings): 11 s on 16 vCPUs (AMD EPYC).", "r²SCAN relaxation, 3 runs (9 atoms): from 10 s (90 k-points, 5 steps) to 28 s (280 k-points, 7 steps) on 16 vCPUs (AMD EPYC), summing to 63 s.", "r²SCAN single point with band energies (9 atoms, 336 k-points, bands at 829 k-points): 21 s on 16 vCPUs (AMD EPYC).", "Together these used 30 vCPU-minutes."]}}